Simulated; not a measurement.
{"formula": "C26H32N2NiO2S4", "space_group": "P-1", "property": "orbital make-up of the electronic states", "method": {"name": "r²SCAN+rVV10, with Löwdin's projections of the states", "program": "our DFT code", "known_error": "In our tests on 61 crystals, our DFT code and VASP agreed within 0.05 eV on a centre and 1 point on a share nine times in ten, but another choice of orbitals often changes a share by 10 to 60% of itself, and typically moves a centre by 0.1 eV, or by 0.3 for an early metal's d and 0.7 for a metal's p."}, "notes": ["Our DFT code projects the states on free atoms' orbitals, made orthogonal by Löwdin's method, and our own script averages over energy, so counts and shares are approximate.", "A shell's centre is the mean energy of the middle 80% of its filled states, over all its element's atoms, and its marks are the means around their 10% and 90% points. Its count includes its share of the bonds, so a formally empty shell has one too.", "Energies are from the valence-band top, and states are counted down to −12 eV. A shell may have gaps between its marks, so its centre is a mean and needn't be a level. Weight in a distant band can pull a mark far out, and the centre too.", "The shares of the highest filled and the lowest empty state are means over any states that are degenerate with them. Those within 0.3 eV can differ, since a flatter band nearby can outweigh that state.", "The rest of the states lies in shells that aren't named, such as most elements' outer s, or in no orbital, as between the atoms. Most metals' empty p shells aren't projected on, so their neighbours' counts and shares take in part of that weight."], "caution": "Some of these results are doubtful; see the notes after them.", "values": {"filled_shells": {"N 2p": {"electrons_per_atom": 3.5, "centre_eV": -4.18, "lower_mark_eV": -9.7, "upper_mark_eV": -0.6}, "H 1s": {"electrons_per_atom": 0.7, "centre_eV": -6.04, "lower_mark_eV": -10.5, "upper_mark_eV": -3.1}, "Ni 3d": {"electrons_per_atom": 8.8, "centre_eV": -1.03, "lower_mark_eV": -3.4, "upper_mark_eV": 0.0}, "C 2p": {"electrons_per_atom": 2.8, "centre_eV": -5.59, "lower_mark_eV": -9.7, "upper_mark_eV": -2.3}, "O 2p": {"electrons_per_atom": 4.0, "centre_eV": -6.29, "lower_mark_eV": -10.4, "upper_mark_eV": -3.0}, "S 3p": {"electrons_per_atom": 4.2, "centre_eV": -3.36, "lower_mark_eV": -7.1, "upper_mark_eV": -1.3}}, "shares_within_0.3_eV_of_the_valence_band_top_percent": {"Ni 3d": 79, "S 3p": 14, "C 2p": 1, "N 2p": 1, "the rest": 4}, "shares_within_0.3_eV_of_the_conduction_band_bottom_percent": {"S 3p": 38, "Ni 3d": 25, "C 2p": 22, "O 2p": 6, "H 1s": 1, "the rest": 8}, "shares_of_the_highest_filled_state_percent": {"Ni 3d": 66, "S 3p": 28, "N 2p": 2, "C 2p": 1, "H 1s": 1, "the rest": 2}, "shares_of_the_lowest_empty_state_percent": {"S 3p": 41, "Ni 3d": 35, "C 2p": 12, "O 2p": 3, "H 1s": 1, "the rest": 7}}, "structure": {"cell": {"a": 6.296, "b": 7.533, "c": 14.443, "alpha": 94.76, "beta": 97.59, "gamma": 108.23}, "sites": [["N", "2i", 0.3157, 0.2022, 0.7633], ["H", "2i", -0.0144, 0.7358, 0.4826], ["H", "2i", -0.0165, 0.3219, 0.6835], ["H", "2i", 0.0029, 0.2726, 0.859], ["H", "2i", 0.0708, 0.9609, 0.6283], ["H", "2i", 0.1625, 0.5362, 0.6541], ["H", "2i", 0.1977, 0.4511, 0.9447], ["H", "2i", 0.2586, 0.0706, 0.3181], ["H", "2i", 0.2766, 0.6037, 0.437], ["H", "2i", 0.3266, 0.6452, 0.8202], ["H", "2i", 0.3194, 0.2736, 0.6268], ["H", "2i", 0.3421, 0.1875, 0.9076], ["H", "2i", 0.3452, 0.3015, 0.4612], ["H", "2i", 0.3518, 0.8057, 0.2418], ["H", "2i", 0.4741, 0.0199, 0.8143], ["H", "2i", 0.5035, 0.4529, 0.7146], ["H", "2i", 0.5209, 0.4016, 0.879], ["Ni", "1a", 0, 0, 0], ["C", "2i", -0.0064, 0.7255, 0.8718], ["C", "2i", 0.151, 0.7767, 0.5265], ["C", "2i", 0.1496, 0.4317, 0.7029], ["C", "2i", 0.169, 0.3829, 0.8723], ["C", "2i", 0.1726, 0.5224, 0.8025], ["C", "2i", 0.1985, 0.9036, 0.6082], ["C", "2i", 0.3141, 0.7022, 0.5009], ["C", "2i", 0.3347, 0.3423, 0.6981], ["C", "2i", 0.3508, 0.2934, 0.8597], ["C", "2i", 0.425, 0.1144, 0.3617], ["C", "2i", 0.412, 0.9608, 0.6645], ["C", "2i", 0.4738, 0.2438, 0.4424], ["C", "2i", 0.4722, 0.0982, 0.7536], ["O", "2i", 0.0209, 0.407, 0.195], ["S", "2i", 0.2232, 0.1876, 0.1219], ["S", "2i", 0.215, 0.8339, 0.9607]], "relaxed_in": "r²SCAN+rVV10", "starting_structure": "a measured one from the Crystallography Open Database"}, "ground_state": {"method": "r²SCAN+rVV10", "program": "our DFT code", "energy_above_hull_meV_per_atom": 169, "magnetic_order": "none"}, "notes_on_the_results": {"notes": ["What a shell has below the lowest energy that is counted, as in the 2s bands of N, O and F, is left out, so its count can be short. That limit may run through a band here, so the marks and centres of H 1s and O 2p may depend on it.", "The remaining notes are on the crystal's structure and ground state.", "Its volume ends 8% smaller than in the measured structure from which it began. The calculation leaves out thermal and zero-point expansion.", "In our tests on crystals of molecules, so narrow a gap in r²SCAN+rVV10 was typically 40 to 50% narrower than HSE06's."]}, "run_times": {"this_property": ["Our DFT code, r²SCAN+rVV10 single point with density of states (67 atoms, 60 k-points, 320-point k-mesh for the density of states): 3.0 min on 16 vCPUs (Intel Xeon)."]}}